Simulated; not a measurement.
{"property": "how strain changes a hop's barrier", "host": "WC-type TaN", "formula": "TaN", "defect": "W on a site of Ta paired with a vacancy of Ta", "symbol": "W_Ta–v_Ta", "method": "Plane-wave PAW DFT, in a supercell of 96 sites with 5×5×4 k-points, Methfessel–Paxton smearing of 0.2 eV and the defect's own symmetry, at 0 K and without vibrations, dispersion or spin–orbit coupling. The starts are the lowest form and the highest saddle of the lowest path for long-range travel that a search with elastic bands had found in r²SCAN, without strain and with an older build. That path keeps the vacancy within 4.2 Å of the guest. PBEsol relaxed the atoms to 0.005 eV/Å without strain, and to 0.01 at each strain of the series. The saddle, to twice those forces, came from a minimum-mode search on 2×2×2 k-points that tested its curvature and order once but not its ends, and was mostly followed by relaxations across that mode and our own Newton steps along it. r²SCAN and RPBE each moved the atoms again, without strain. Each method has its own lattice and elastic constants, and its cutoff's middle is 510 eV in PBEsol, 570 eV in r²SCAN and 510 eV in RPBE. Each relaxed cell was searched for lower electronic states of that symmetry. A strained one starts from the unstrained structure and magnetic order, so another form may come lower under strain. Dipoles come from the stress less the perfect supercell's, averaged over the defect's own symmetry.", "known_error": "This kind missed its check against measurements. The main methods missed five measured migration volumes, all small and four of them in metals, by 93% of their mean size on average, and one in its sign. PBEsol came within 15% on average of ten activation volumes of diffusion in Cu, Ag, Au and Al, but those are mostly the vacancy's formation. Five interstitials' anisotropies at rest in bcc metals came within 4% on average, though four were measured only as one range. No compound or saddle's anisotropy was checked. The k-mesh suits the barrier and the migration volume, in which its error mostly cancels, but is coarse for each state's own relaxation volume and dipole. ", "definitions": "Strain and stress are positive in tension. The conventional cell's a lies along x and its b in the plane of x and y, and tensors are listed as xx, yy, zz, yz, xz and xy. The elastic dipole is minus the formation energy's slope in the strain, with the atoms' chemical potentials fixed. The relaxation volume is that energy's slope in the pressure, where 1 Å³ is 6.24 meV/GPa. It's the crystal's change of volume at a fixed number of sites. An atom's listed neighbours are only its nearest, and may leave out bonds that are over about a tenth longer. So these volumes and the series leave out the new site that a vacancy's atom may take elsewhere, which its formation volume and enthalpy would include. The barrier is the saddle's energy over the lowest form's, which needn't lie beside it, and leaves out the defect's formation. The migration dipole is the saddle's less the mean over the lowest form's orientations, and a positive migration volume means that pressure raises the barrier. Under biaxial strain the crystal is a film on the named plane with a free face, and under uniaxial stress a bar along the named direction with free sides, both by linear elasticity. Slopes are for the printed orientation under each equivalent plane or direction. The series takes at each sign the one that lowers the energy most, as if the defect could turn, and does so for the form and the saddle separately, so it gives the easiest copy of this hop, which needn't be enough for long-range travel. The barrier's slopes hold only while a strain splits the lowest form's orientations by less than kT.", "notes": ["In this host the slopes under biaxial strain or uniaxial stress may depend on the k-mesh. In three of eight repeats on a finer k-mesh in non-cubic metals, a single defect's slope under biaxial strain or uniaxial stress moved by 12 to 17%, while its volume held.", "Another form lay within 0.15 eV of the lowest, and could fall below it under strain.", "Without strain, one such path runs only along one line, or any equivalent one, and the search found none as low that spreads further."], "host_crystal": {"space_group": "P-6m2", "a_b_c_Å": {"PBEsol": [2.924, 2.924, 2.871], "r²SCAN": [2.936, 2.936, 2.885], "RPBE": [2.964, 2.964, 2.913]}, "volume_per_atom_Å3": {"PBEsol": 10.63, "r²SCAN": 10.77, "RPBE": 11.08}, "bulk_modulus_GPa": {"PBEsol": 359, "r²SCAN": 356, "RPBE": 319}, "elastic_constants_in_PBEsol_GPa": {"C11": 666, "C12": 216, "C13": 156, "C33": 852, "C44": 254, "C66": 225}}, "lowest_form": {"structure_in_PBEsol": {"point_group_within_0.04_Å": "1", "in_words": "One W has 6 N at 2.12 to 2.21 Å, and lies on a site of Ta, which in the perfect crystal has 6 neighbours at a mean 2.22 Å. A site of Ta, which in the perfect crystal has 6 neighbours at a mean 2.22 Å, is empty, with 6 N at 2.31 to 2.33 Å from its middle.", "nearest_atoms_Å": ["W -1.46 -0.01 1.44", "N -0.10 -0.87 0.06", "N 0.01 -0.82 2.84", "N -2.91 -0.83 2.86", "N -2.92 -0.83 0.01", "N -1.45 1.68 0.01", "N -1.46 1.68 2.85", "N -0.09 -0.89 -2.90", "N 3.00 -0.88 0.04", "N 1.47 1.79 -2.91", "N 3.01 -0.89 -2.91", "N 1.46 1.79 0.04"]}, "change_in_the_cell's_moment_μB": {"PBEsol": 0.0, "r²SCAN": 0.6, "RPBE": 0.5}, "guest's_moment_μB": {"PBEsol": 0.0, "r²SCAN": 0.0, "RPBE": 0.0}, "Bader_charges_and_volumes_in_PBEsol": "W +1.30 e and 12.4 Å³; the perfect host's N -1.57 e and 9.6 Å³; the perfect host's Ta +1.57 e and 11.6 Å³", "elastic_dipole_eV": {"PBEsol": [-7.1, -6.9, -24.2, 0.0, -0.3, 0.0], "r²SCAN": [-6.8, -7.3, -22.9, 0.0, -0.2, -0.4], "RPBE": [-5.9, -5.9, -22.2, 0.0, -0.2, -0.1]}, "relaxation_volume_Å3": {"PBEsol": -5.4, "r²SCAN": -5.3, "RPBE": -5.4}}, "saddle": {"structure_in_PBEsol": {"point_group_within_0.04_Å": "1", "in_words": "One W has 6 N at 2.11 to 2.22 Å, and lies on a site of Ta, which in the perfect crystal has 6 neighbours at a mean 2.22 Å. One Ta lies between the sites, with 2 N at 1.97 to 1.98 Å. A site of Ta, which in the perfect crystal has 6 neighbours at a mean 2.22 Å, is empty, with 6 N at 2.22 to 2.37 Å from its middle. A site of Ta, which in the perfect crystal has 6 neighbours at a mean 2.22 Å, is empty, with 6 N at 2.23 to 2.39 Å from its middle.", "nearest_atoms_Å": ["W 0.60 -0.92 2.13", "Ta -0.30 0.22 -0.72", "N 0.69 0.83 -2.31", "N 0.68 0.79 0.90", "N 2.09 -1.78 0.81", "N 2.04 -1.75 3.58", "N -0.94 -1.72 -2.12", "N 0.58 0.77 3.58", "N -0.93 -1.72 0.73", "N -0.86 -1.75 3.58", "N -2.34 0.69 -2.12", "N -2.34 0.69 0.72", "N -0.88 3.39 0.79", "N 2.12 -1.80 -2.21", "N -0.88 3.40 -2.20"]}, "change_in_the_cell's_moment_μB": {"PBEsol": 0.0, "r²SCAN": 0.2, "RPBE": 0.7}, "guest's_moment_μB": {"PBEsol": 0.0, "r²SCAN": 0.0, "RPBE": 0.0}, "Bader_charges_and_volumes_in_PBEsol": "W +1.34 e and 12.6 Å³; Ta +1.81 e and 13.2 Å³", "elastic_dipole_eV": {"PBEsol": [3.4, -4.6, -15.8, -0.4, -0.6, 7.9], "r²SCAN": [3.7, -3.7, -16.1, -0.5, -0.8, 7.9], "RPBE": [4.1, -3.0, -13.0, -0.3, -0.6, 7.0]}, "relaxation_volume_Å3": {"PBEsol": -2.3, "r²SCAN": -2.1, "RPBE": -1.7}}, "hop": {"largest_moves_between_its_ends": "Ta by (1.4, -2.5, 0.0) Å", "barrier_eV": {"PBEsol": 3.85, "r²SCAN": 3.86, "RPBE": 3.63}, "migration_dipole_eV": {"PBEsol": [10.3, 2.4, 8.4, -0.4, -0.6, 7.9], "r²SCAN": [10.8, 3.4, 6.8, -0.5, -0.8, 7.9], "RPBE": [10.0, 2.9, 9.2, -0.3, -0.6, 7.0]}, "migration_volume_Å3": {"PBEsol": 3.1, "r²SCAN": 3.2, "RPBE": 3.6}, "slopes_of_the_barrier": {"meV_per_%_of_biaxial_strain": {"(0 0 1)": {"PBEsol": -96, "r²SCAN": -118, "RPBE": -98}}, "meV_per_%_of_strain_under_uniaxial_stress": {"[1 0 0]": {"PBEsol": -86, "r²SCAN": -90, "RPBE": -81}, "[1 1 0]": {"PBEsol": -96, "r²SCAN": -106, "RPBE": -90}, "[0 1 0]": {"PBEsol": 80, "r²SCAN": 70, "RPBE": 66}}}, "classical_rates_with_an_assumed_prefactor_of_1e13_per_s": {"at_400_°C": {"log10_of_hops_per_s": {"PBEsol": -15.8, "r²SCAN": -15.9, "RPBE": -14.2}, "factor_at_1_GPa_of_pressure": {"PBEsol": 0.72, "r²SCAN": 0.71, "RPBE": 0.68}, "range_of_the_methods_in_decades": 1.7}}}, "agreement_of_the_methods": "Each of the defect's volumes and slopes has 3 methods. Of the 7 that aren't close to zero, they agree on every sign, and their range is a median 15% of the largest size.", "series_in_PBEsol": {"hydrostatic_pressure": {"volume_change_%": [-1.5, 0.0, 1.5], "pressure_GPa": [5.57, 0.0, -5.19], "lowest_form": {"mean_distance_from_W_to_its_6_nearest_N_Å": [2.176, 2.186, 2.196], "mean_distance_from_an_empty_site_of_Ta_to_its_neighbours_Å": [2.3, 2.318, 2.337]}, "saddle": {"mean_distance_from_W_to_its_6_nearest_N_Å": [2.179, 2.19, 2.202], "mean_distance_from_an_empty_site_of_Ta_to_its_neighbours_less_any_that_has_left_its_site_Å": [2.289, 2.307, 2.325]}, "barrier_eV": [3.949, 3.846, 3.74]}, "biaxial_strain_on_(0 0 1)": {"strain_%": [-2.0, -1.0, 0.0, 1.0, 2.0], "stress_GPa": [-17.87, -8.59, 0.0, 7.93, 15.24], "volume_change_per_unit_strain": 1.63, "lowest_form": {"mean_distance_from_W_to_its_6_nearest_N_Å": [2.168, 2.177, 2.186, 2.195, 2.204], "mean_distance_from_an_empty_site_of_Ta_to_its_neighbours_Å": [2.284, 2.301, 2.318, 2.336, 2.353]}, "saddle": {"mean_distance_from_W_to_its_6_nearest_N_Å": [2.166, 2.178, 2.19, 2.204, 2.217], "mean_distance_from_an_empty_site_of_Ta_to_its_neighbours_less_any_that_has_left_its_site_Å": [2.282, 2.295, 2.307, 2.319, 2.33]}, "barrier_eV": [3.985, 3.928, 3.846, 3.735, 3.595]}, "uniaxial_stress_along_[1 0 0]_unless_another_is_named": {"strain_%": [-1.0, 0.0, 1.0], "stress_GPa": [-6.01, 0.0, 5.63], "volume_change_per_unit_strain": 0.58, "lowest_form": {"direction": ["[1 0 0]", null, "[1 1 0]"], "mean_distance_from_W_to_its_6_nearest_N_Å": [2.183, 2.186, 2.189], "mean_distance_from_an_empty_site_of_Ta_to_its_neighbours_Å": [2.312, 2.318, 2.324]}, "saddle": {"direction": ["[0 1 0]", null, "[1 1 0]"], "mean_distance_from_W_to_its_6_nearest_N_Å": [2.187, 2.19, 2.196], "mean_distance_from_an_empty_site_of_Ta_to_its_neighbours_less_any_that_has_left_its_site_Å": [2.302, 2.307, 2.31]}, "barrier_eV": [3.761, 3.846, 3.747]}}, "run_times": ["PBEsol relaxation and search for lower states of the perfect supercell, in the DFT code (96 atoms): 102 s on 32 vCPUs (AMD EPYC).", "PBEsol relaxation and search for lower states, in the DFT code, in which at least one calculation stopped for want of memory (95 atoms): 733 s on 32 vCPUs (Intel Xeon).", "PBEsol relaxation and search for lower states, in the DFT code (95 atoms): 1,159 s on 32 vCPUs (AMD EPYC).", "PBEsol relaxations and searches for lower states under strain of the perfect supercell, in the DFT code, 5 runs (96 atoms): 244 to 981 s each on 32 vCPUs (AMD EPYC, Intel Xeon).", "PBEsol relaxations and searches for lower states under strain, in the DFT code, in which at least one calculation stopped for want of memory, 3 runs (95 atoms): 762 to 984 s each on 32 vCPUs (AMD EPYC 9755, Intel Xeon).", "PBEsol relaxations and searches for lower states under strain, in the DFT code, 3 runs (95 atoms): 2,083 to 11,837 s each on 32 vCPUs (AMD EPYC, Intel Xeon).", "PBEsol saddle search, in the DFT code (95 atoms): 497 s on 32 vCPUs (Intel Xeon).", "PBEsol saddle search and search for lower states, in the DFT code, in which at least one calculation stopped for want of memory (95 atoms): 1,290 s on 32 vCPUs (Intel Xeon).", "PBEsol saddle search and search for lower states, in the DFT code (95 atoms): 1,389 s on 32 vCPUs (AMD EPYC).", "PBEsol saddle searches and searches for lower states under strain, in the DFT code, in which at least one calculation stopped for want of memory, 3 runs (95 atoms): 692 to 1,239 s each on 32 vCPUs (AMD EPYC 9755, Intel Xeon).", "PBEsol saddle searches and searches for lower states under strain, in the DFT code, 3 runs (95 atoms): 2,681 to 8,083 s each on 32 vCPUs (AMD EPYC, Intel Xeon).", "r²SCAN relaxation and search for lower states of the perfect supercell, in the DFT code (96 atoms): 177 s on 32 vCPUs (AMD EPYC).", "r²SCAN relaxation and search for lower states, in the DFT code, in which at least one calculation stopped for want of memory (95 atoms): 581 s on 32 vCPUs (Intel Xeon).", "r²SCAN relaxation and search for lower states, in the DFT code (95 atoms): 7,191 s on 32 vCPUs (Intel Xeon).", "r²SCAN saddle search and search for lower states, in the DFT code, in which at least one calculation stopped for want of memory (95 atoms): 697 s on 32 vCPUs (AMD EPYC).", "r²SCAN saddle search and search for lower states, in the DFT code (95 atoms): 4,892 s on 32 vCPUs (AMD EPYC).", "RPBE relaxation and search for lower states of the perfect supercell, in the DFT code (96 atoms): 99 s on 32 vCPUs (AMD EPYC).", "RPBE relaxation and search for lower states, in the DFT code, in which at least one calculation stopped for want of memory (95 atoms): 643 s on 32 vCPUs (AMD EPYC 9755).", "RPBE relaxation and search for lower states, in the DFT code (95 atoms): 4,271 s on 32 vCPUs (AMD EPYC).", "RPBE saddle search and search for lower states, in the DFT code, in which at least one calculation stopped for want of memory (95 atoms): 898 s on 32 vCPUs (AMD EPYC 9755).", "RPBE saddle search and search for lower states, in the DFT code (95 atoms): 3,898 s on 32 vCPUs (AMD EPYC)."]}